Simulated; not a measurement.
{"formula": "In4Sn2Bi", "space_group": "R-3m", "property": "electric field gradients and quadrupole couplings", "method": {"name": "r²SCAN", "program": "dft", "known_error": "In our tests on 74 crystals, 83 quadrupole couplings of various elements lay typically 10% from the measured ones, and within 25% four times in five, though small ones can be far off."}, "notes": ["The gradients are for atoms at rest. Vzz is the tensor's principal value of largest size. A coupling is the size of eQVzz/h, for the isotope's tabulated quadrupole moment Q (Stone, IAEA, INDC(NDS)-0833, 2021, and for Bi arXiv:2503.19488). A site's number counts its element's sites in the structure's order. The gradients are calculated with harder PAW data than usual, which can change the gradients at elements other than Bi by about a tenth.", "Spin–orbit coupling is left out, which can move the gradients at and beside In, Sn and Bi. In our tests it moved some heavy elements' by next to nothing, and Bi's in Bi₂Se₃ by over half.", "The remaining notes are on the crystal's structure and ground state.", "r²SCAN puts grey tin, the reference for Sn, about 0.1 eV per atom too far below white tin, the metal (against the real difference in Mehl et al., arXiv:2010.07168). So a metal's formation energy can be about 0.1 eV too high for each Sn atom, as our fit to measured intermetallics also finds, with a wide scatter. That changes its energy above the hull only where elemental Sn is a competing phase."], "caution": "Some of these results are doubtful; see the notes after them.", "values": {"sites": {"In1": {"Vzz_1e21_V_per_m2": -1.82, "asymmetry": 0.0, "isotope": "115In", "quadrupole_coupling_size_MHz": 34.0, "highest_NQR_line_MHz": 5.66}, "In2": {"Vzz_1e21_V_per_m2": 0.89, "asymmetry": 0.0, "isotope": "115In", "quadrupole_coupling_size_MHz": 16.5, "highest_NQR_line_MHz": 2.76}, "Sn": {"Vzz_1e21_V_per_m2": -0.67, "asymmetry": 0.0}, "Bi": {"Vzz_1e21_V_per_m2": -19.2, "asymmetry": 0.0, "Vzz_axis": "along c", "isotope": "209Bi", "quadrupole_coupling_size_MHz": 196, "highest_NQR_line_MHz": 32.7}}}, "structure": {"cell": {"a": 3.392, "c": 58.271}, "sites": [["In", "6c", 0, 0, 0.1439], ["In", "6c", 0, 0, 0.2832], ["Sn", "6c", 0, 0, 0.4308], ["Bi", "3a", 0, 0, 0]], "relaxed_in": "r²SCAN", "starting_structure": "a calculated one from the Alexandria database"}, "ground_state": {"method": "r²SCAN", "program": "dft", "energy_above_hull_meV_per_atom": 132, "magnetic_order": "none"}, "notes_on_the_results": {"notes": ["At Bi, a coarser mesh of k-points changes the gradient by 5%.", "By Löwdin's projections, Bi's p orbital along the axis of Vzz holds 1.04 electrons, and the two across it 0.97 each on average. These counts move charge from anions to cations, so they compare only between sites with like neighbours, and to about 0.03 electron. In our tests an imbalance of under 0.2 electron followed the gradient poorly.", "At In1, In2 and Sn, a coarser mesh of k-points may change the gradient by up to a quarter, or by 0.04 × 10²¹ V/m² where it is small."]}, "run_times": {"this_property": ["r²SCAN single point with electric field gradients, 2 runs (7 atoms, 800 eV cutoff): 21 s (1,323 k-points) and 43 s (2,700 k-points) on 16 vCPUs (AMD EPYC).", "r²SCAN single point (7 atoms, 529 k-points): 23 s on 4 vCPUs (AMD EPYC).", "Together these used 19 vCPU-minutes."]}}